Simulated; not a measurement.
{"formula": "BaY2CoO5", "space_group": "Pnma", "property": "surface energy and band edges", "of": {"face": "(0 0 1)", "termination": "BaO, with Y at 0.16 Å beneath it as cut"}, "method": {"name": "r²SCAN+U (U = 2.3 eV on Co) on a slab", "program": "dft"}, "notes": ["In the slab, the orbitals that have a U started from the crystal's own filling. The free atoms were slightly shaken. The outer ions' other fillings weren't searched, and one may lie lower.", "The slab is bare and stoichiometric. A learned potential (PET-OMat) chose its cut and starting positions, from which r²SCAN+U relaxed it.", "The remaining notes are on the crystal's structure and ground state.", "In our tests on oxides, the gap in r²SCAN with a U missed measured ones by 0.5 eV on average, and was about as often too wide as too narrow.", "r²SCAN+U can choose the wrong magnetic order, or give one to a crystal that really has none."], "caution": "Some of these results are doubtful; see the notes after them.", "values": {"surface_energy_J_per_m2": null, "ionisation_energy_eV": null, "electron_affinity_eV": null}, "structure": {"cell": {"a": 12.286, "b": 5.719, "c": 7.079}, "sites": [["Ba", "4c", 0.0991, 0.25, 0.0786], ["Y", "4c", 0.2083, 0.25, 0.6205], ["Y", "4c", 0.4256, 0.25, 0.9005], ["Co", "4c", 0.3473, 0.25, 0.3069], ["O", "4c", 0.3981, 0.25, 0.5752], ["O", "8d", 0.0653, 0.5039, 0.6672], ["O", "8d", 0.2249, 0.0017, 0.3605]], "relaxed_in": "r²SCAN+U (U = 2.3 eV on Co)", "starting_structure": "a measured one from the Crystallography Open Database", "slab": {"atoms": 72, "thickness_A": 14.2, "surface_cell": {"a": 5.72, "b": 12.29, "gamma": 90.0}}}, "ground_state": {"method": "r²SCAN+U", "program": "dft", "energy_above_hull_meV_per_atom": 0, "magnetic_order": "antiferromagnetic"}, "notes_on_the_results": {"notes": ["The slab, or the cell that it's set against, may not have kept the crystal's state of spins and orbitals. So its figures are unreliable, and none is given as a value.", "The cut breaks 14.2 Ba–O (2.70 to 3.28 Å), 11.4 Y–O (2.33 to 2.36 Å) and 2.8 Co–O (2.00 Å) bonds per nm², besides 2.8 Y–Co (2.80 Å) contacts, for the two new faces together."], "on_the_method": {"known_error": "None applies, since it gives no value."}}, "run_times": {"this_property": ["The learned potential PET-OMat, first guess at the structure, which DFT may not use (36 atoms): 9 s on 4 vCPUs (Intel Xeon).", "The learned potential PET-OMat, screening and relaxations of candidate slabs, 4 runs: from 79 s (at most 96 atoms, 1 face) to 6.7 min (at most 200 atoms, 8 faces) on 16 vCPUs (AMD EPYC), summing to 14 min.", "r²SCAN+U relaxation in a fixed cell, 8 runs (spin-polarised): from 1.9 min (36 atoms, 32 k-points, 5 steps) to 18 min (108 atoms, 4 k-points, cell with vacuum, 10 steps) on 16 vCPUs (AMD EPYC), summing to 45 min.", "r²SCAN+U single point, 9 runs (spin-polarised): from 21 s (36 atoms, 24 k-points) to 3.6 min (108 atoms, 6 k-points, cell with vacuum) on 16 vCPUs (AMD EPYC), summing to 12 min.", "r²SCAN+U single point with band energies, 2 runs (spin-polarised): 19 s (36 atoms, 18 k-points, bands at 1 k-point) and 4.0 min (72 atoms, 12 k-points, bands at 29 k-points, cell with vacuum) on 16 vCPUs (AMD EPYC).", "HSE06 single point with band energies (36 atoms, 18 k-points, bands at 3 k-points, spin-polarised): 67 s on 32 vCPUs (AMD EPYC).", "HSE06 single point (36 atoms, 6 k-points, spin-polarised, cell with vacuum): 35 min on 16 vCPUs (AMD EPYC).", "Together these used 30 vCPU-hours.", "These runs were for 4 cuts of its faces together."]}}